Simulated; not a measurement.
{"property": "adsorption energy", "adsorbate": "N2", "adsorbate_name": "nitrogen", "adsorbate_formula": "N2", "surface": "bare bixbyite Y₂O₃(111)", "series": ["Adsorption of light diatomic gases on bare bixbyite Y₂O₃(111), changing the molecule", "Adsorption of N2 on bare oxides, changing the oxide", "Adsorption of N2 on bixbyite Y₂O₃(111), changing how the surface is ended"], "definition": "The energy of the slab with one adsorbate, less those of the relaxed clean slab and the free adsorbate, so that a negative one means binding. It has no zero-point, thermal or spin–orbit term.", "method": "Plane-wave PAW DFT, with a dipole correction and Gaussian smearing of 0.01 eV, extrapolated to none. r²SCAN+rVV10 relaxed the slabs at a cutoff of 570 eV with the Γ point. rev-vdW-DF2, RPBE-D3, HSE06-D3 and ωB97M-V are self-consistent single points on those structures, at 510 eV (570 for ωB97M-V). D3 is the dftd3 library's, with zero damping for RPBE and Becke–Johnson damping for HSE06. The free adsorbate is in a box, at Γ. The DFT code's cutoffs are the middle of a smooth edge, and its single points have its search for lower electronic states. The slab's runs have no spin, and that with the adsorbate was tested for a magnetic state.", "slab": "The slab was cut from the bulk crystal, with 3 trilayers, of which the lowest is held. Its back is bare and relaxed. Its cell has 72 O and 48 Y, and one adsorbate on one side, which is 0.52 per nm².", "search": "The learned potential PET-MAD with D3 proposed poses from 80 starts and 24 further moves. DFT took a few steps in 11 trials, and went on to relax 5. The search was for the whole molecule, and didn't look for its reactions, whose products may lie much lower. Starts were put in contact, so a barrier may lie between the gas and a structure here.", "known_errors": "Against 25 measured energies of small molecules on bare MgO, TiO₂ and ZnO, r²SCAN+rVV10 passed our check. It missed them by 0.12 eV on average (20% of their mean), always binding too strongly, and changes between like cases by 0.08 eV (23%). The other methods' errors in the energies were 9% in rev-vdW-DF2, 17% in RPBE-D3, 24% in HSE06-D3 and 19% in ωB97M-V. In 76 adsorptions of molecules on silicon and, less often, its oxide and nitride, mostly weak ones, the mean differences from our values corrected to CCSD(T) were 8% (0.05 eV) for r²SCAN+rVV10, 10% for rev-vdW-DF2, 12% for ωB97M-V, 15% for RPBE-D3 and 17% for HSE06-D3. In 70 random cases, two searches that were at least as thorough as this one differed by over 0.05 eV in five (by up to 1.2 eV, or about 50%), and in a sixth only one of them found a minimum with the molecule whole. So a lower structure is missed in a few per cent or more. In 25 cases, 1.3 to 2 times the area moved the energy by 0.02 eV on average (1%), and 0.19 at most. In 27 cases on nine crystalline faces, a slab half as thick again moved it by 0.01 eV on average (1%) and 0.08 at most, but on rutile TiO₂(110) the thickness moved it by up to 0.3 eV (12%).", "adsorption_energy_eV": {"r²SCAN+rVV10": -0.3, "rev-vdW-DF2": -0.26, "RPBE-D3": -0.23, "HSE06-D3": -0.3, "ωB97M-V": -0.28}, "agreement": "The 5 functionals agree on the sign. They span 0.07 eV, or 23% of r²SCAN+rVV10's value.", "in_r²SCAN+rVV10": {"geometry": {"about": "A bond here is a distance within 0.4 Å of the sum of two covalent radii, or 0.3 Å with H.", "binding": "1 of its N is bonded to 1 Y of the surface.", "bonds_to_the_surface": {"adsorbate N to surface Y (which had bonds to 5 O)": {"ang": [2.75], "bond_index_ICOBI": [0.17]}}, "height_of_its_lowest_N_over_the_outermost_O_ang": 1.47, "its_most_changed_bonds_free_and_adsorbed_ang": {"N–N": [[1.092, 1.093]]}, "largest_move_in_the_slab_but_for_H_ang": {"Y": 0.02}, "shortest_distance_to_its_periodic_images_ang": 14.51}, "parts_of_the_energy_eV": {"straining_the_slab": 0.0, "straining_the_adsorbate": 0.0, "joining_the_two_in_those_shapes": -0.3}, "rVV10's_term_within_the_whole_eV": -0.1, "bader_charges_e": {"net_on_the_adsorbate's_atoms": -0.03, "at_its_closest_bonds_before_and_after": {"adsorbate N": [0.0, -0.1], "surface Y (which had bonds to 5 O)": [2.18, 2.19]}}, "dipole_of_the_free_adsorbate_debye": 0.0, "shift_of_the_vacuum_level_on_adsorption_eV": -0.06, "vibrations": {"about": "Harmonic and unscaled. The slab is fixed but for atoms bonded to the adsorbate (unless 6.5 or more times as heavy as their partner), so some modes are partly the slab's. The zero-point change is with all of it fixed. The adsorbed list has only modes with over 12% of their kinetic energy on the adsorbate. Modes against the surface are rough, and those under 100 cm⁻¹ aren't listed.", "free_per_cm": [2430], "adsorbed_per_cm": [2415, 168, 120, 105], "change_of_zero_point_energy_on_adsorption_eV": 0.03}, "structure": {"about": "In Å, from the slab's nearest atom, with z along the outward normal.", "cell_ang": [[14.966, 0.0, 0.0], [-7.483, 12.961, 0.0], [0.0, 0.0, 25.0]], "adsorbate": ["N -1.06 -0.95 2.36", "N -1.21 -1.44 3.33"], "nearest_atoms_of_the_slab": ["Y 0.00 0.00 0.00", "O 1.60 -1.21 0.89", "O -0.45 -2.01 -0.92", "O -2.09 0.57 -0.76", "O -0.18 2.15 0.57", "Y -1.89 -3.61 -0.37", "Y -4.17 -0.11 -0.15", "O -3.75 -2.40 -0.48", "O -0.07 -4.53 0.44", "Y 1.54 -3.14 -0.16"]}}, "orbital_levels_from_the_vacuum_eV": {"about": "A thin slab's edges differ from a thick crystal's, and may be those of either face. An empty level within 1.2 eV of the vacuum is left out.", "r²SCAN+rVV10": {"clean_slab_over_the_whole_zone": {"highest_filled": -5.7, "lowest_empty": -2.19}, "free_adsorbate": {"highest_filled": -10.7, "lowest_empty": -1.54}, "with_the_adsorbate_on_the_mesh": {"highest_filled": -5.64, "lowest_empty": -2.71, "shares_of_those_on_the_adsorbate": [0.0, 0.92]}}, "HSE06": {"clean_slab_over_the_whole_zone": {"highest_filled": -6.37, "lowest_empty": -1.99}, "free_adsorbate": {"highest_filled": -11.78}, "with_the_adsorbate_on_the_mesh": {"highest_filled": -6.3, "lowest_empty": -2.06, "shares_of_those_on_the_adsorbate": [0.0, 0.9]}}}, "runs_below": "They are those on the slab with its adsorbate, and any that ran out of memory. The references' had like inputs, and are left out with their warnings. The first steps were stopped after six on purpose, which the DFT code can call a failure.", "run_times": ["search for poses with the learned potential PET-MAD-S 1.6.0 and D3 (122 atoms): 1,027 s on 16 vCPUs (AMD EPYC).", "r²SCAN+rVV10 first steps from several poses in the DFT code, 3 runs (122 atoms): 255 to 1,064 s each on 8 vCPUs (AMD EPYC, Intel Xeon).", "r²SCAN+rVV10 relaxation, 5 runs (122 atoms): 34 to 234 s each on 8 vCPUs (AMD EPYC, Intel Xeon).", "r²SCAN+rVV10 forces at displaced structures, for vibrations, in the DFT code (122 atoms): 614 s on 8 vCPUs (AMD EPYC).", "run in the DFT code that needed more memory, 3 runs: 163 to 939 s each on 8 vCPUs (AMD EPYC).", "r²SCAN+rVV10 single point, 2 runs (122 atoms): 368 to 465 s each on 16 vCPUs (Intel Xeon).", "rev-vdW-DF2 and RPBE single points (122 atoms): 42 s on 8 vCPUs (AMD EPYC).", "HSE06 single point (122 atoms): 515 s on 8 vCPUs (AMD EPYC).", "ωB97M-V single point (122 atoms): 1,430 s on 16 vCPUs (AMD EPYC)."]}